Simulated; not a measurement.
{"material": "amorphous Hf₀.₇Si₀.₃O₂ on InGaSb₂", "family": "amorphous insulators on silicon, germanium and other cubic channels", "design": {"channel": "InGaSb2", "host": "Hf", "guest": "Si", "share": 0.3, "nitrogen": 0}, "what": "one cell of amorphous Hf₀.₇Si₀.₃O₂", "formula": "Hf24O68Si10", "method": "Quenched from the melt with the learned potential PET-MAD, which also gave the vibrations, and relaxed with its cell in r²SCAN (our DFT code). The gap with vibrations is from one snapshot, so its difference from the gap at rest is noisy. A gap is at Γ. It passes over one filled level for every 20 anions, and up to as many empty ones that are spread over fewer than ten atoms. The optical permittivity is from r²SCAN in VASP.", "check_against_measurements": {"summary": "This method failed its check, against internal photoemission from one group on 12 channels and photoemission from seven groups on silicon. Between channels, a change in the insulator's conduction edge over the channel's valence edge was 0.68 eV off (root mean square), where 0.5 was allowed and predicting no change gives 0.70. A change of insulator was 0.69 eV off for electrons, against 0.64, and 0.87 for holes, against 0.92. Without silica, both were about twice as far off as predicting no change. Against internal photoemission, the conduction edges of insulators other than silica lay 0.5 eV too low on silicon, on average, and 0.5 eV too high on germanium. Barriers for holes were 0.7 eV too high on average, and Al₂O₃'s and HfO₂'s on silicon 0.9 to 2.3 eV too high. Nine of the alloy channels weren't compared, SiGe among them. The channel's gap, which the barrier for electrons subtracts, is unchecked, as are the density, the permittivity and the bonds.", "properties": {}}, "caveats": ["By our own rule, a cell is partly crystallised if its cations' strongest Bragg peak is over half a perfect crystal's. Glassy ones have 0.15 to 0.4 of it, and some lie between.", "The hybrid's gaps of these glasses can miss those of real films by about 2 eV either way. Silica's is 9.9 eV against a measured 8.9 (Afanas'ev and Stesmans, 2000)."], "quench_ps": 13.8, "partly_crystallised": false, "density_g_cm3": 6.826, "optical_permittivity_zz": 3.478, "gap_ev": {"r2scan": 4.997, "hse06": 6.118, "dielectric_dependent_pbe0": 7.244, "dielectric_dependent_pbe0_with_vibrations": 6.957}, "cations": {"Hf": {"anions_around": 6.292, "median_bond_angstrom": 2.109}, "Si": {"anions_around": 4.0, "median_bond_angstrom": 1.63}}, "largest_force_left_ev_angstrom": 0.043, "structure_from_learned_potential": {"lattice_angstrom": [[11.224, 0.0, 0.0], [0.0, 11.224, 0.0], [0.0, 0.0, 11.224]], "sites_fractional": [["O", 0.5688, 0.8815, 0.0771], ["Hf", 0.6053, 0.7959, 0.4791], ["Hf", 0.4551, 0.9655, 0.2153], ["O", 0.6964, 0.4597, 0.2262], ["Hf", 0.5086, 0.5173, 0.6009], ["O", 0.1344, 0.4157, 0.5485], ["O", 0.0866, 0.235, 0.1585], ["Hf", 0.6151, 0.2688, 0.2517], ["O", 0.1199, 0.8497, 0.2216], ["O", 0.2457, 0.7996, 0.6421], ["Hf", 0.1827, 0.9874, 0.3838], ["O", 0.5163, 0.1403, 0.1593], ["O", 0.9063, 0.2203, 0.0286], ["O", 0.597, 0.8869, 0.8247], ["O", 0.387, 0.9868, 0.7752], ["Hf", 0.5551, 0.5396, 0.1462], ["O", 0.4553, 0.8922, 0.5598], ["O", 0.1951, 0.5568, 0.326], ["Hf", 0.2578, 0.7164, 0.2333], ["O", 0.4027, 0.6, 0.2295], ["O", 0.1196, 0.1794, 0.9345], ["Hf", 0.0791, 0.8602, 0.0018], ["O", 0.1821, 0.7075, 0.0546], ["O", 0.0023, 0.9104, 0.4001], ["O", 0.649, 0.6264, 0.5534], ["O", 0.6049, 0.6588, 0.003], ["O", 0.3772, 0.4483, 0.4895], ["O", 0.8612, 0.5357, 0.451], ["O", 0.0466, 0.928, 0.6452], ["O", 0.3611, 0.4848, 0.7081], ["Hf", 0.4083, 0.4177, 0.8814], ["Si", 0.3432, 0.7951, 0.5351], ["Si", 0.6614, 0.7701, 0.081], ["O", 0.8439, 0.0724, 0.4971], ["O", 0.6858, 0.9045, 0.5968], ["O", 0.3092, 0.0372, 0.2829], ["O", 0.5936, 0.372, 0.5499], ["Si", 0.9989, 0.8119, 0.2938], ["O", 0.6676, 0.6933, 0.2082], ["Hf", 0.4473, 0.8915, 0.9269], ["O", 0.481, 0.3868, 0.2295], ["O", 0.2532, 0.019, 0.5343], ["O", 0.3134, 0.5285, 0.9763], ["O", 0.4003, 0.2344, 0.5881], ["O", 0.362, 0.8281, 0.1564], ["Si", 0.8696, 0.3452, 0.7249], ["Hf", 0.2738, 0.3523, 0.6263], ["O", 0.0166, 0.6316, 0.5993], ["O", 0.5609, 0.473, 0.7729], ["Hf", 0.7495, 0.1667, 0.9315], ["Hf", 0.3381, 0.4472, 0.3235], ["O", 0.3648, 0.7423, 0.9049], ["Hf", 0.7879, 0.8434, 0.8408], ["Si", 0.5388, 0.2379, 0.5416], ["O", 0.8854, 0.7904, 0.2133], ["Hf", 0.9001, 0.2236, 0.4371], ["O", 0.1605, 0.172, 0.7025], ["O", 0.1594, 0.6473, 0.8299], ["Si", 0.1221, 0.2569, 0.8147], ["Si", 0.1146, 0.2595, 0.2971], ["O", 0.8274, 0.4847, 0.7287], ["O", 0.7951, 0.26, 0.3016], ["O", 0.1708, 0.9091, 0.865], ["O", 0.2732, 0.8098, 0.4043], ["Si", 0.2549, 0.6533, 0.9355], ["Hf", 0.0707, 0.7558, 0.7202], ["O", 0.0186, 0.3545, 0.3518], ["O", 0.9687, 0.7966, 0.8818], ["Hf", 0.8216, 0.6255, 0.6132], ["O", 0.5774, 0.1141, 0.9261], ["Hf", 0.8405, 0.3765, 0.1314], ["Hf", 0.8813, 0.9106, 0.5397], ["O", 0.0712, 0.1422, 0.3748], ["Hf", 0.8282, 0.6306, 0.293], ["Hf", 0.5465, 0.9903, 0.6833], ["Hf", 0.6888, 0.5329, 0.8808], ["O", 0.5553, 0.8855, 0.3376], ["O", 0.2344, 0.347, 0.8109], ["O", 0.0115, 0.6833, 0.3557], ["O", 0.4368, 0.6836, 0.5206], ["Hf", 0.2107, 0.9972, 0.7026], ["O", 0.6968, 0.2609, 0.0867], ["O", 0.2493, 0.2969, 0.3138], ["Si", 0.035, 0.1569, 0.0483], ["O", 0.8789, 0.7896, 0.6789], ["O", 0.0265, 0.016, 0.0682], ["O", 0.8105, 0.4656, 0.9875], ["O", 0.6028, 0.1452, 0.6328], ["Hf", 0.0466, 0.5233, 0.442], ["O", 0.5513, 0.4501, 0.9939], ["O", 0.9225, 0.5184, 0.2027], ["O", 0.7938, 0.7706, 0.4479], ["O", 0.767, 0.2798, 0.8024], ["O", 0.5572, 0.1968, 0.4036], ["O", 0.402, 0.263, 0.9697], ["O", 0.881, 0.3066, 0.5875], ["Si", 0.4697, 0.1482, 0.0174], ["O", 0.7785, 0.8095, 0.0127], ["O", 0.997, 0.3235, 0.7915], ["O", 0.7273, 0.6763, 0.7853], ["O", 0.3854, 0.0285, 0.027], ["O", 0.8092, 0.0199, 0.856]]}, "structure_after_r2scan": {"lattice_angstrom": [[10.938, 0.084, -0.36], [0.084, 11.584, 0.123], [-0.36, 0.123, 10.866]], "sites_fractional": [["O", 0.5406, 0.8647, 0.0769], ["Hf", 0.6005, 0.8051, 0.4895], ["Hf", 0.4375, 0.9674, 0.2073], ["O", 0.6754, 0.4618, 0.2305], ["Hf", 0.5003, 0.5252, 0.5809], ["O", 0.0859, 0.3775, 0.4989], ["O", 0.1551, 0.2167, 0.127], ["Hf", 0.6096, 0.2716, 0.2469], ["O", 0.0908, 0.8381, 0.2285], ["O", 0.2506, 0.8184, 0.6603], ["Hf", 0.1726, 0.9783, 0.3718], ["O", 0.5211, 0.1358, 0.1525], ["O", 0.9284, 0.2169, 0.0335], ["O", 0.5934, 0.8808, 0.8341], ["O", 0.3905, 0.0081, 0.7674], ["Hf", 0.5343, 0.5397, 0.1263], ["O", 0.4604, 0.9059, 0.5714], ["O", 0.1776, 0.524, 0.2551], ["Hf", 0.2459, 0.7028, 0.2544], ["O", 0.3984, 0.6029, 0.2394], ["O", 0.1188, 0.1605, 0.8961], ["Hf", 0.1272, 0.8675, 0.0337], ["O", 0.1885, 0.6855, 0.0709], ["O", 0.0004, 0.8854, 0.4246], ["O", 0.6396, 0.6165, 0.4855], ["O", 0.6174, 0.6522, 0.9985], ["O", 0.3447, 0.4743, 0.4688], ["O", 0.886, 0.5508, 0.4722], ["O", 0.0455, 0.9482, 0.6728], ["O", 0.3537, 0.477, 0.6881], ["Hf", 0.4138, 0.4161, 0.8639], ["Si", 0.3459, 0.8128, 0.5542], ["Si", 0.6475, 0.7646, 0.0865], ["O", 0.8783, 0.0859, 0.4989], ["O", 0.6909, 0.9304, 0.5975], ["O", 0.3016, 0.0439, 0.283], ["O", 0.5735, 0.3784, 0.5278], ["Si", 0.997, 0.7807, 0.3262], ["O", 0.6331, 0.6894, 0.2149], ["Hf", 0.4241, 0.8867, 0.9142], ["O", 0.4657, 0.3808, 0.1982], ["O", 0.2381, 0.0174, 0.5315], ["O", 0.3394, 0.5164, 0.9914], ["O", 0.3856, 0.2472, 0.5708], ["O", 0.3084, 0.849, 0.1544], ["Si", 0.8544, 0.3526, 0.7203], ["Hf", 0.2545, 0.3568, 0.5944], ["O", 0.0226, 0.6528, 0.6431], ["O", 0.5619, 0.492, 0.7571], ["Hf", 0.7597, 0.1677, 0.9337], ["Hf", 0.3299, 0.4365, 0.2956], ["O", 0.3807, 0.7242, 0.9318], ["Hf", 0.7974, 0.8459, 0.8672], ["Si", 0.5287, 0.2451, 0.533], ["O", 0.8694, 0.7357, 0.2746], ["Hf", 0.9251, 0.2359, 0.4446], ["O", 0.1472, 0.1914, 0.6669], ["O", 0.1718, 0.6417, 0.8415], ["Si", 0.1177, 0.262, 0.7909], ["Si", 0.1315, 0.2385, 0.2695], ["O", 0.8165, 0.4884, 0.7261], ["O", 0.7928, 0.2729, 0.3172], ["O", 0.2142, 0.9021, 0.8797], ["O", 0.2808, 0.8176, 0.4121], ["Si", 0.2679, 0.6399, 0.9566], ["Hf", 0.0845, 0.7752, 0.7525], ["O", 0.0163, 0.3321, 0.2694], ["O", 0.9922, 0.8122, 0.9199], ["Hf", 0.8465, 0.6451, 0.6302], ["O", 0.5861, 0.1092, 0.9167], ["Hf", 0.8515, 0.3659, 0.1459], ["Hf", 0.8811, 0.9264, 0.5602], ["O", 0.072, 0.1339, 0.3482], ["Hf", 0.7642, 0.6043, 0.334], ["Hf", 0.5608, 0.0061, 0.6992], ["Hf", 0.7014, 0.5333, 0.8793], ["O", 0.5471, 0.8859, 0.3379], ["O", 0.2304, 0.3493, 0.7932], ["O", 0.0894, 0.674, 0.3757], ["O", 0.4419, 0.7016, 0.5538], ["Hf", 0.208, 0.0199, 0.704], ["O", 0.7093, 0.2562, 0.0899], ["O", 0.2517, 0.2893, 0.3363], ["Si", 0.0615, 0.1518, 0.031], ["O", 0.8886, 0.8113, 0.7078], ["O", 0.0553, 0.019, 0.0696], ["O", 0.828, 0.4619, 0.9983], ["O", 0.5967, 0.162, 0.6378], ["Hf", 0.0341, 0.5027, 0.3723], ["O", 0.5671, 0.4444, 0.9791], ["O", 0.8964, 0.5124, 0.2446], ["O", 0.7902, 0.7723, 0.4899], ["O", 0.7605, 0.2872, 0.8071], ["O", 0.5461, 0.1982, 0.3953], ["O", 0.4126, 0.2588, 0.945], ["O", 0.8543, 0.309, 0.5828], ["Si", 0.4746, 0.1429, 0.0029], ["O", 0.7724, 0.8174, 0.045], ["O", 0.9911, 0.332, 0.7865], ["O", 0.7447, 0.6831, 0.7939], ["O", 0.3849, 0.0308, 0.0153], ["O", 0.806, 0.0201, 0.8575]]}, "run_times": ["r²SCAN and HSE06 on the channel's crystal in our DFT code (8 atoms): 296 s on 16 vCPUs (Intel Xeon).", "melt, quench and vibrations of the glass with PET-MAD, 6 runs (102 atoms): 1,969 to 2,621 s each on 4 vCPUs (AMD EPYC).", "r²SCAN relaxation of the glass in our DFT code, 6 runs (102 atoms): 174 to 953 s each on 16 vCPUs (AMD EPYC, Intel Xeon).", "levels of the glass in our DFT code, once with HSE06 and twice with dielectric-dependent PBE0, 6 runs (102 atoms): 341 to 704 s each on 16 vCPUs (AMD EPYC, Intel Xeon).", "melt and quench of the insulator on the channel with PET-MAD, 10 runs (271 atoms): 884 to 1,641 s each on 16 vCPUs (AMD EPYC, Intel Xeon).", "r²SCAN relaxation of the stack in our DFT code, 10 runs (271 atoms): 520 to 1,598 s each on 16 vCPUs (AMD EPYC, Intel Xeon)."]}